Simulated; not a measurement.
{"formula": "CuGeON", "space_group": "Pmc2_1", "property": "Seebeck coefficient against doping and temperature", "of": {"carriers": "holes"}, "method": {"name": "Boltzmann equation at a constant relaxation time, on r²SCAN's bands with spin–orbit coupling", "program": "The DFT code and BoltzTraP2 26.3.1", "known_error": "In our only tests with gaps over 1 eV in r²SCAN, on three oxides and TiCoSb, whose gaps reach 2.2 eV, it fell short of all 14 measured coefficients, typically by a third."}, "notes": ["Each mass is that of one parabolic band with as many holes and the same conductivity or Seebeck coefficient.", "While one sign of carrier conducts, the coefficient depends on how the relaxation time changes with energy, and not on its length. The second set of values has scattering in proportion to the density of states, which in doped crystals missed measurements by more, nearly always falling short, and sometimes had the wrong sign.", "The highest power factor is sought among the dopings of 10¹⁷ to 10²¹ per cm³ that give the coefficient the carriers' own sign, and leave the Fermi level within 0.5 eV of the gap.", "Doping only moves the Fermi level in the static crystal's bands, which is crude at 10²¹ per cm³. Phonon drag and polarons are left out, and whether the crystal can be so doped or so heated isn't calculated.", "The remaining notes are on the crystal's structure and ground state.", "r²SCAN puts Cu's and Ag's filled d levels too high, so such a compound's gap is typically 0.6 to 1.1 eV too narrow, and can close."], "caution": "Some of these results are doubtful; see the notes after them.", "structure": {"cell": {"a": 3.066, "b": 6.745, "c": 5.1}, "sites": [["Cu", "2a", 0, 0.0112, 0], ["Ge", "2b", 0.5, 0.3512, 0.3187], ["O", "2b", 0.5, 0.4207, 0.6531], ["N", "2a", 0, 0.2054, 0.2626]], "relaxed_in": "r²SCAN", "starting_structure": "a calculated one from the Open Quantum Materials Database"}, "values": {"net_doping_per_cm3": [1e+18, 1e+19, 1e+20, 1e+21], "seebeck_coefficient_microvolt_per_K": {"300 K": [582, 384, 191, 42], "600 K": [654, 456, 259, 85], "900 K": [676, 500, 303, 122]}, "seebeck_coefficient_with_scattering_by_density_of_states_microvolt_per_K": {"300 K": [548, 351, 169, 29], "600 K": [629, 431, 236, 58], "900 K": [551, 469, 273, 86]}, "seebeck_coefficient_by_axis_microvolt_per_K": {"a": {"300 K": [574, 376, 183, 30], "600 K": [639, 441, 244, 61], "900 K": [648, 476, 278, 88]}, "b": {"300 K": [504, 306, 107, 36], "600 K": [574, 376, 182, 109], "900 K": [-68, 442, 265, 172]}, "c": {"300 K": [587, 390, 197, 47], "600 K": [661, 463, 266, 93], "900 K": [696, 510, 313, 133]}}, "conductivity_over_relaxation_time_1e18_per_ohm_m_s": {"300 K": [0.023, 0.23, 2.3, 20], "600 K": [0.022, 0.22, 2.2, 19], "900 K": [0.021, 0.21, 2.0, 19]}, "conductivity_over_relaxation_time_by_axis_1e18_per_ohm_m_s": {"a": {"300 K": [0.024, 0.24, 2.3, 17], "600 K": [0.021, 0.21, 2.0, 15], "900 K": [0.018, 0.18, 1.8, 14]}, "b": {"300 K": [0.00089, 0.0086, 0.063, 0.12], "600 K": [0.00043, 0.0042, 0.036, 0.15], "900 K": [0.00053, 0.003, 0.027, 0.19]}, "c": {"300 K": [0.045, 0.45, 4.5, 43], "600 K": [0.044, 0.44, 4.4, 42], "900 K": [0.044, 0.43, 4.3, 42]}}, "undoped_seebeck_coefficient_microvolt_per_K": {"600 K": -397, "900 K": -281}, "undoped_seebeck_coefficient_with_scattering_by_density_of_states_microvolt_per_K": {"600 K": -915, "900 K": -621}, "undoped_seebeck_coefficient_by_axis_microvolt_per_K": {"a": {"600 K": -444, "900 K": -353}, "b": {"600 K": -1080, "900 K": -770}, "c": {"600 K": -64, "900 K": -17}}, "undoped_conductivity_over_relaxation_time_1e18_per_ohm_m_s": {"600 K": 6.9e-05, "900 K": 0.0052}, "undoped_conductivity_over_relaxation_time_by_axis_1e18_per_ohm_m_s": {"a": {"600 K": 7e-05, "900 K": 0.0052}, "b": {"600 K": 4.1e-05, "900 K": 0.0031}, "c": {"600 K": 9.5e-05, "900 K": 0.0072}}, "undoped_carriers_of_each_sign_per_cm3": {"600 K": 950000000000000.0, "900 K": 7.4e+16}, "fermi_level_below_the_valence_band_top_eV": {"300 K": [-0.11, -0.05, 0.02, 0.19], "600 K": [-0.28, -0.16, -0.03, 0.18], "900 K": [-0.46, -0.28, -0.09, 0.16]}, "conductivity_mass_in_electron_masses": {"300 K": [1.2, 1.2, 1.2, 1.4], "600 K": [1.3, 1.3, 1.3, 1.5], "900 K": [1.4, 1.4, 1.4, 1.5]}, "seebeck_mass_in_electron_masses": {"300 K": [2.0, 2.0, 1.9, 1.4], "600 K": [1.7, 1.7, 1.7, 1.5], "900 K": [1.6, 1.6, 1.6, 1.5]}, "highest_power_factor_over_relaxation_time_1e10_W_per_m_K2_s": {"300 K": 8.6, "600 K": 18, "900 K": 29}, "doping_at_that_power_factor_per_cm3": {"300 K": 1e+20, "600 K": 3e+20, "900 K": 6e+20}, "seebeck_coefficient_at_that_power_factor_microvolt_per_K": {"300 K": 161, "600 K": 164, "900 K": 157}, "gap_of_these_bands_eV": 1.17}, "ground_state": {"method": "r²SCAN", "program": "dft", "energy_above_hull_meV_per_atom": 102, "magnetic_order": "none"}, "notes_on_the_results": {"notes": ["The undoped crystal's own electrons and holes change the coefficient by 10 μV/K or more up to 10¹⁸ per cm³ at 900 K, and the second set's often at heavier doping and lower temperature too. Those values hang on the gap, and on giving electrons and holes the same relaxation time. r²SCAN usually makes a gap too narrow. HSE06 gives these bands a gap of 2.30 eV.", "The bands have a gap of 1.17 eV, against a gap of 1.17 eV without spin–orbit coupling.", "Within 0.3 eV of their top, the valence bands have maxima at the zone-boundary point k = (0.5, 0, 0) (one valley). Here k is in the reciprocal axes of the conventional cell. Valleys with a barrier of under 15 meV between them count as one. Where two bands cross, the interpolation can make the crossing look like a valley.", "The sums count the calculated bands' states within 1.2 eV of the band edges, with BoltzTraP2's limit on the Fermi function's argument (fd._FD_XMAX) set to 60. For the second set, our script finds the mean squared velocity at each energy in bins of 0.005 meV, on up to eight randomly shifted k-meshes.", "BoltzTraP2 interpolated the bands from 322 k-points that symmetry leaves distinct, and misses further points near the edges by about 1 meV. As a check, the sums were repeated with those further points in the interpolation, with other random shifts. That changes the given tables of Seebeck coefficients and conductivities by 1% or less, with a coefficient's size taken as at least 86 μV/K and at most 500.", "The undoped values hang on the gap, and the coefficient above all on the assumption that electrons and holes have the same relaxation time. At 600 and 900 K they hold only for a perfect crystal, since a real one's defects can outnumber so few carriers. At 300 K so few carriers cross the gap that they aren't given.", "The values without an axis are for grains of all orientations side by side. It can conduct under 5% as well along b as it does at best, so the coefficient there is of little use, and a few carriers of the other sign can set it."]}, "run_times": {"this_property": ["r²SCAN+SOC single point with band energies, 3 runs (8 atoms, 96 k-points): from 14 s (bands at 75 k-points) to 18 s (bands at 169 k-points) on 16 vCPUs (AMD EPYC), summing to 49 s.", "BoltzTraP2, band interpolation and Boltzmann transport, 2 runs (8 atoms, 8 bands): 18 s (322 irreducible k-points) and 18 s (362 irreducible k-points) on 4 vCPUs (AMD EPYC).", "BoltzTraP2, band interpolation and search for valleys (8 atoms, 8 bands, 322 irreducible k-points): 4 s on 4 vCPUs (AMD EPYC).", "Together these used 16 vCPU-minutes."]}}